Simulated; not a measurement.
{"title": "A matched pair for the selective deposition of Ru: Ru(tmm)(CO)₃, with butanal as the inhibitor, on Ru(0001) and on SiO₂", "precursor": "Ru(tmm)(CO)₃ [tricarbonyl(trimethylenemethane)ruthenium]", "inhibitor": "butanal", "co-reactant": "H₂ [hydrogen]", "series": ["Selective deposition: Ru(tmm)(CO)₃ [tricarbonyl(trimethylenemethane)ruthenium], after butanal, on two surfaces. The first is each member in turn, and the second is amorphous SiO₂ with 4.1 OH per nm²", "Selective deposition: each precursor, after butanal, on two surfaces. The first is bare Ru(0001), and the second is amorphous SiO₂ with 4.1 OH per nm²", "Selective deposition: Ru(tmm)(CO)₃ [tricarbonyl(trimethylenemethane)ruthenium], after each inhibitor, on two surfaces. The first is bare Ru(0001), and the second is amorphous SiO₂ with 4.1 OH per nm²", "Selective deposition: Ru(tmm)(CO)₃ [tricarbonyl(trimethylenemethane)ruthenium], after butanal, on two surfaces. The first is bare Ru(0001), and the second is each member in turn"], "method": "Plane-wave PAW DFT, on periodic slabs. Learned potentials quenched any glass and proposed the poses and paths, and r²SCAN+rVV10 refined the lowest, so it gives the structures, bond lengths and charges. The other functionals' energies are single points on those structures, with hybrids only where the slab has a gap. A lower pose or path may exist, and only a few sorts of first reaction were searched. On a layer those were up to three sorts at what is left of the surface, and one attack on the inhibitor.", "known_errors": "Such calculations failed our test of whether they predict a measured selectivity. A kinetic rule, which we fixed beforehand, turned their energies into a call of growth on one surface, on the other, or with no selectivity. It was right for 22 of 50 published cases (44%), where always saying “no selectivity” is right for 25. Of the 25 selective cases it got 6 and had 3 backwards, and it called 9 of the other 25 selective. Where all the functionals agreed it was right for 19 of 38. On 24 further cases it got 11, as does that same guess. This tests the slabs, the energies and that rule together, and says nothing of any one energy's accuracy. The simpler comparisons of rates that are given here weren't tested themselves, and neither they nor the methods' agreement should be read as a forecast of whether or where a film grows. Each surface is one small, ideal patch, which is taken to stay as it is. A rate is that of the most reactive site that was found, however scarce, so a face with few such sites can seem as reactive as one with many. Steps, grain boundaries, dirt, later reactions, the precursor's decomposition in the gas and the growth of nuclei are left out, so a ratio of first steps' rates isn't a film's selectivity. This method's transition states missed our check against measurements: r²SCAN+rVV10 put 18 of 19, mostly of small molecules on silicon and metals, lower against the gas than experiments do, and was off by 0.38 eV on average (76% of their mean size, or 3.7 decades in a rate at 250 °C), and rev-vdW-DF2 by 0.30 eV (59%). A second check judged r²SCAN+rVV10's mean errors by pass marks that we fixed beforehand. Its measurements are mostly of small molecules, and its desorptions mostly of weakly bound ones, near 200 K. The 55 free-energy barriers to desorption from metals were 22% off, mostly too high, which passes, but is no better than guessing one value for all (rev-vdW-DF2 was 30% off, mostly too low, and misses). Without Au and Ag r²SCAN+rVV10's error is 32%, which would miss. The 31 on bare oxides and graphite were 18% off, which passes (rev-vdW-DF2 was 29% off, and misses). The 20 prefactors of desorption were 1.5 decades off, mostly too high, which only just passes, but is no better than guessing one value for all. The 16 free-energy barriers to a first reaction on metals were 26% off, mostly too low, which misses (rev-vdW-DF2 was 26% off, mostly too low, and misses). The 14 free-energy barriers to a layer's decomposition on metals were 51% off, mostly too high, which misses, and is no better than guessing one value for all (rev-vdW-DF2 was 50% off, and misses). The worst was four times too high, in a perfect layer that left its fragments no free site, and 3 more layers gave no value. The 10 chances that a precursor reacts at a collision were 4.2 decades off, too high in 8, which misses, and is no better than guessing one value for all (rev-vdW-DF2 was 4.0 decades off, too high in 8, and misses). About half of those references are our estimates from the dose that saturates a face, whereas the calculation is for its best site. The 12 chances that H₂ or CH₄ reacts at a collision with a metal were 1.6 decades off, too high in 12, which passes (rev-vdW-DF2 was 1.0 decades off, too high in 10, and passes). The 43 full layers' densities were 27% off, which misses. On metals the outcome was right for 42 of 43 molecules that react on heating, and 18 of 27 that leave whole, which misses. Another 5 of its slowest cases hadn't ended. No rate was checked for a precursor of Mo, Ru or Hf, on a native oxide, or for any precursor on a layer. The SiO₂ slab isn't in its lowest form. The values here count from the slab as it was prepared, unless they say otherwise.", "definitions": "Energies are electronic ones, in eV, with no zero-point term. A binding energy, a top and a reaction energy count from the surface and the molecule apart, and are negative where they lie lower. A reaction's top is its highest saddle, or what stands in for one, and its products may lie higher still. Its barrier is that top above the whole molecule's bound state, as it's given. No barrier was searched between that state and the gas or a path's start, so the desorption barrier is taken as the binding's size. A reaction's values are those of the site where its path was followed, and its product may lie lower at another. A table of the fastest reaction's rates takes each method's own fastest at each temperature. But on a layer each reaction's way in from the gas was followed too, and gives the top where it's the harder step. A layer's loss counts from the intact layer, with any co-reactant apart. It's that of one of the better-held molecules, so a weaker one may go sooner, and the last ones later. A method that has no value for it is given r²SCAN+rVV10's in the fates. Those and the uptakes are a freshly dosed layer's, before any co-reactant. A star marks what is bound to the surface, and ·H a molecule or ligand that has taken up a hydrogen.", "rates": {"about": "Rates are by transition-state theory, from each named method's energies on r²SCAN+rVV10's structures, with a value for each temperature. The spread is the range of the methods' logarithms. rev-vdW-DF2 and optB88-vdW are close kin, so their agreement shows little. Gases are ideal, with their translation, rigid rotation, symmetry number and spin. Calculated vibrations are r²SCAN+rVV10's harmonic ones, of the whole molecule and of the surface's light atoms that it engages. A small imaginary one counts as real, and any under 50 cm⁻¹ is raised to that. Estimated vibrations come from a rule of ours, which turns a gas's rigid motions into soft vibrations and is fitted to calculated ones, so their prefactors are only typical ones. On 919 calculated states, most of them outside that fit, it misses the free energy's thermal part by 12% on average (about 13-fold in a rate at 280 °C), and by far more with bulky ligands, so it's shifted to match a like calculated state where there is one. For a bulky precursor that is bonded or reacting on an insulator's layer, that shift instead comes from fits of ours to how tightly its structure is held, made on about 4,000 calculated states. With each face left out in turn, they miss those states' thermal part by 5% on average (about threefold in a rate at 250 °C). They're less sure in the most crowded states, and at a top that is no saddle. On a conductor's layer the same fits are used, and are less sure, since they were made on insulators. They're corrected there by half of their mean miss on the clean face, for that precursor or else for others. Every site is taken to cover 0.2 nm², to match the calculated one, to ignore its neighbours and to trap each molecule that strikes it while it's empty. Desorption follows from that by detailed balance. “At once” marks a constant over kT/h, about 10¹³ s⁻¹, where this theory fails and no spread is given. A reaction's rate is how fast an unreacted site is converted for good, if that were its only reaction. A product can fall back until its by-product leaves, or until a further step uses it up, which is assumed to take a second. Only the time that a site spends unreacted is counted, so a rate can exceed that step's. A layer's group that leaves as a molecule counts as lost only once it's in the gas. An H atom that splits off an arriving molecule on a metal is assumed not to return. The rate includes the wait for a molecule, so it can't exceed the collisions, and methods that all reach that limit may still differ on the barrier. Tunnelling, other conformers and a weakly bound molecule's free gliding are left out, so the spread isn't the whole error. These are single steps on an ideal face, and not rates of growth.", "celsius": [150, 250, 350], "pressures_Pa": {"precursor": 10, "inhibitor": 100, "co-reactant": 100}}, "surfaces": {"Ru(0001)": {"is": "bare Ru(0001)", "work_function_eV": {"r²SCAN+rVV10": 5.15}}, "SiO₂": {"is": "amorphous SiO₂ with 4.1 OH per nm²", "note": "This is one patch of 1.5 nm² of one glass, whose sites differ from each other and from other patches'. It has strained small rings, and hollows about 5 Å deep.", "its_form_here": "These are the values of another form of the surface, 0.02 eV below the prepared one in r²SCAN+rVV10, to which it relaxed once a molecule was taken off.", "slab's_band_edges_from_the_vacuum_eV": {"r²SCAN+rVV10": {"highest_filled": -7.92, "lowest_empty": -1.73}, "HSE06-D3(BJ)": {"highest_filled": -8.86, "lowest_empty": -1.55}}}}, "precursor_on_the_clean_surfaces": {"Ru(0001)": {"cell": "1.01 nm², 64 atoms before the gas, 3×3 k-points and 540 eV", "doubts": ["Some of these results are doubtful; see the notes after them."], "whole_molecule": {"held_by": "10 bonds between its C and the face's Ru, 3 bonds between its Ru and the face's Ru and 1 bond between its O and the face's Ru", "shortest_distances_Å": {"its C to the face's Ru": 2.0, "its Ru to the face's Ru": 2.66, "its O to the face's Ru": 2.19}, "its_most_stretched_bond": "Ru–C, by 61%", "bader_charge_of_the_bound_molecule_e": -1.39, "binding_energy_eV": {"r²SCAN+rVV10": -4.17, "rev-vdW-DF2": -3.54, "optB88-vdW": -3.2, "spread": "0.97 eV (23%)"}, "vibrations": "calculated", "desorption": {"log10_prefactor_per_second_at_250_C": 18.9, "log10_rate_constant_per_second": {"r²SCAN+rVV10": [-32.3, -22.5, -15.8], "rev-vdW-DF2": [-24.7, -16.3, -10.7], "optB88-vdW": [-20.7, -13.1, -8.0], "spread": [11.6, 9.4, 7.8]}}}, "fastest_reaction_by_r²SCAN+rVV10_at_250_C": {"equation": "Ru(tmm)(CO)₃ → C₇H₅O₃Ru* + H*, by C–H scission", "doubts": ["Its top is the highest structure on the lowest way through all that DFT's search calculated, and may be no true saddle.", "Some of these results are doubtful; see the notes after them."], "sort": "scission of one of its C–H bonds", "lengths_at_its_top_Å": {"C–H, parting": 1.57}, "bader_charge_of_the_gas's_atoms_at_its_end_e": -1.74, "reaction_energy_eV": {"r²SCAN+rVV10": -4.55, "rev-vdW-DF2": -3.88, "optB88-vdW": -3.49, "spread": "1.06 eV (23%)"}, "vibrations": "calculated", "log10_prefactor_per_second_at_250_C": 13.1, "notes_on_the_results": {"doubts": ["An approximate top stands in for its transition state, so its rate is rough."]}}, "other_reactions": [{"equation": "Ru(tmm)(CO)₃ → Ru(tmm)(CO)₂* + CO*", "doubts": ["Some of these results are doubtful; see the notes after them."], "r²SCAN+rVV10": {"reaction_energy_eV": -4.26}, "notes_on_the_results": {"doubts": ["At 250 °C its product mostly falls back.", "Its top has no imaginary vibration among the atoms that were moved, so it's very flat, or needs more of the face to move.", "Its reaction energy is that of a lower form of the product, to which no way was calculated."]}}], "notes_on_the_results": {"doubts": ["The bound molecule has a bond far longer than in the gas (Ru–C, by 61%), so it's only loosely called whole. Its binding, and the barriers that count from it, are those of a molecule that has already opened or partly come apart."]}}, "SiO₂": {"cell": "1.45 nm², 101 atoms before the gas, 1×1 k-points and 540 eV", "whole_molecule": {"held_by": "1 hydrogen bond between its O and the face's H", "shortest_distances_Å": {"its O to the face's H": 2.04}, "bader_charge_of_the_bound_molecule_e": 0.04, "binding_energy_eV": {"r²SCAN+rVV10": -0.86, "rev-vdW-DF2": -0.73, "optB88-vdW": -1.06, "HSE06-D3(BJ)": -0.93, "ωB97M-V": -0.89, "spread": "0.33 eV (38%)"}, "vibrations": "calculated", "desorption": {"log10_prefactor_per_second_at_250_C": 17.6, "log10_rate_constant_per_second": {"r²SCAN+rVV10": [8.8, 10.5, 11.6], "rev-vdW-DF2": [10.3, 11.7, 12.7], "optB88-vdW": [6.3, 8.5, 9.9], "HSE06-D3(BJ)": [7.9, 9.8, 11.0], "ωB97M-V": [8.4, 10.2, 11.4], "spread": [4.0, 3.2, 2.8]}}}, "fastest_reaction_by_r²SCAN+rVV10_at_250_C": {"equation": "O–H* + Ru(tmm)(CO)₃ → O–Ru(CO)₃(tmm·H)*", "doubts": ["Some of these results are doubtful; see the notes after them."], "sort": "addition of the face's O–H to its tmm ligand and its Ru", "lengths_at_its_top_Å": {"O–H, parting": 1.51, "H–C, forming": 1.3, "Ru–O, forming": 3.41}, "bader_charge_of_the_gas's_atoms_at_its_end_e": 0.73, "reaction_energy_eV": {"r²SCAN+rVV10": -1.23, "rev-vdW-DF2": -1.05, "optB88-vdW": -1.39, "HSE06-D3(BJ)": -1.19, "ωB97M-V": -1.33, "spread": "0.34 eV (28%)"}, "vibrations": "calculated", "log10_prefactor_per_second_at_250_C": 12.0, "notes_on_the_results": {"doubts": ["By r²SCAN+rVV10 at 250 °C its product mostly falls back, so its rate rests on the assumed further step, and would be higher if that is quicker.", "Its reaction energy is that of a lower form of the product, to which no way was calculated."]}}, "other_reactions": [{"equation": "Ru(tmm)(CO)₃ → Ru(tmm)(CO)₂* + CO", "doubts": ["Some of these results are doubtful; see the notes after them."], "r²SCAN+rVV10": {"reaction_energy_with_the_by_product_in_the_gas_eV": 0.93}, "notes_on_the_results": {"doubts": ["Its saddle is very loose, or another motion's."]}}]}}, "inhibitor_on_the_clean_surfaces": {"Ru(0001)": {"cell": "1.01 nm², 64 atoms before the gas, 3×3 k-points and 540 eV", "whole_molecule": {"held_by": "2 bonds between its C and the face's Ru, 2 bonds between its O and the face's Ru and 1 bond between its H and the face's Ru", "shortest_distances_Å": {"its C to the face's Ru": 2.16, "its O to the face's Ru": 2.12, "its H to the face's Ru": 1.82}, "its_most_stretched_bond": "C–O, by 12%", "bader_charge_of_the_bound_molecule_e": -0.56, "binding_energy_eV": {"r²SCAN+rVV10": -1.67, "rev-vdW-DF2": -1.35, "optB88-vdW": -1.28, "spread": "0.39 eV (23%)"}, "vibrations": "calculated", "desorption": {"log10_prefactor_per_second_at_250_C": 18.3, "log10_rate_constant_per_second": {"r²SCAN+rVV10": [-1.5, 2.3, 4.8], "rev-vdW-DF2": [2.2, 5.3, 7.4], "optB88-vdW": [3.1, 6.0, 8.0], "spread": [4.6, 3.7, 3.2]}}}, "fastest_reaction_by_r²SCAN+rVV10_at_250_C": {"equation": "butanal → C₄H₇O* + H*, by C–H scission", "doubts": ["Some of these results are doubtful; see the notes after them."], "sort": "scission of one of its C–H bonds", "lengths_at_its_top_Å": {"C–H, parting": 1.49}, "bader_charge_of_the_gas's_atoms_at_its_end_e": -0.89, "vibrations": "calculated", "log10_prefactor_per_second_at_250_C": 13.0, "notes_on_the_results": {"doubts": ["Its reaction energy is that of a lower form of the product, to which no way was calculated."]}}}, "SiO₂": {"cell": "1.45 nm², 101 atoms before the gas, 1×1 k-points and 540 eV", "whole_molecule": {"held_by": "2 hydrogen bonds between its O and the face's H", "shortest_distances_Å": {"its O to the face's H": 1.8}, "bader_charge_of_the_bound_molecule_e": 0.05, "binding_energy_eV": {"r²SCAN+rVV10": -1.19, "rev-vdW-DF2": -1.14, "optB88-vdW": -1.36, "HSE06-D3(BJ)": -1.23, "ωB97M-V": -1.19, "spread": "0.22 eV (18%)"}, "vibrations": "calculated", "desorption": {"log10_prefactor_per_second_at_250_C": 18.0, "log10_rate_constant_per_second": {"r²SCAN+rVV10": [5.1, 7.6, 9.2], "rev-vdW-DF2": [5.7, 8.1, 9.6], "optB88-vdW": [3.0, 5.9, 7.8], "HSE06-D3(BJ)": [4.6, 7.2, 8.9], "ωB97M-V": [5.1, 7.6, 9.2], "spread": [2.7, 2.2, 1.8]}}}, "fastest_reaction_by_r²SCAN+rVV10_at_250_C": {"equation": "O–H* + butanal → O–(butanal·H)*", "doubts": ["Some of these results are doubtful; see the notes after them."], "sort": "addition of the face's O–H across its C=O bond", "lengths_at_its_top_Å": {"O–H, parting": 1.63, "H–O, forming": 1.02, "C–O, forming": 2.07}, "bader_charge_of_the_gas's_atoms_at_its_end_e": -0.03, "vibrations": "calculated", "log10_prefactor_per_second_at_250_C": 12.4, "notes_on_the_results": {"doubts": ["By r²SCAN+rVV10 at 250 °C its product mostly falls back, so its rate rests on the assumed further step, and would be higher if that is quicker."]}}, "other_reactions": [{"equation": "butanal → C₄H₈O*, with new covalent bonds"}]}}, "inhibitor_layers": {"Ru(0001)": {"form": "a layer of C₄H₇O from butanal, held by C–Ru and O–Ru bonds (butanal → C₄H₇O* + ½ H₂)", "molecules_in_the_cell": 6, "molecules_per_nm2": 3.8, "height_Å": 4.8, "bonds_to_the_face": {"C–Ru": {"for_each_molecule": 3.0, "mean_Å": 2.32}, "O–Ru": {"for_each_molecule": 1.5, "mean_Å": 2.18}}, "share_of_the_face_hidden_from_above": 0.96, "widest_opening_from_above_Å": 0.7, "widest_opening_with_one_missing_Å": 2.8, "energy_of_adding_the_first_eV": {"r²SCAN+rVV10": -1.62, "rev-vdW-DF2": -1.35, "optB88-vdW": -1.27, "spread": "0.35 eV (22%)"}}, "SiO₂": {"no_layer": "No layer was built, since by r²SCAN+rVV10 the whole molecule leaves within a second even at 100 °C, and no reaction that was found would leave a lasting product within an hour at 1 kPa and up to 400 °C."}}, "precursor_on_a_full_layer": {"Ru(0001)": {"cell": "1.57 nm², with 172 atoms in the slab and its layer, 2×2 k-points and a cutoff of 540 eV", "whole_molecule": {"held_by": "no bond or hydrogen bond, going by distances", "shortest_distances_Å": {"its C to an inhibitor's H": 2.59}, "height_of_its_Ru_above_the_undisturbed_layer's_highest_heavy_atom_Å": 2.3, "bader_charge_of_the_bound_molecule_e": 0.0, "binding_energy_eV": {"r²SCAN+rVV10": -0.61, "rev-vdW-DF2": -0.52, "optB88-vdW": -0.73, "spread": "0.21 eV (34%)"}, "vibrations": "estimated", "desorption": {"log10_prefactor_per_second_at_250_C": 17.6, "log10_rate_constant_per_second": {"r²SCAN+rVV10": [11.6, 12.8, "at once"], "rev-vdW-DF2": [12.7, "at once", "at once"], "optB88-vdW": [10.2, 11.6, 12.5], "spread": [2.5, null, null]}}}, "fastest_reaction_by_r²SCAN+rVV10_at_250_C": {"equation": "Ru(tmm)(CO)₃ → C₇H₅O₃Ru* + H*, by C–H scission", "doubts": ["Some of these results are doubtful; see the notes after them."], "sort": "scission of one of its C–H bonds", "lengths_at_its_top_Å": {"C–H, parting": 1.5}, "reaction_energy_eV": {"r²SCAN+rVV10": -0.15, "rev-vdW-DF2": 0.04, "optB88-vdW": -0.23, "spread": "0.27 eV (180%)"}, "vibrations": "estimated", "log10_prefactor_per_second_at_250_C": 11.3, "notes_on_the_results": {"doubts": ["By r²SCAN+rVV10 at 250 °C its H could return within a second, so its rate holds only if that H is carried off.", "The search moved inhibitors by up to 3.9 Å across the face, and the energies include that. No barrier to those moves was calculated, so the layer may block more than this shows."]}}}}, "precursor_on_a_layer_with_one_molecule_missing": {"Ru(0001)": {"cell": "1.57 nm², with 160 atoms in the slab and its layer, 2×2 k-points and a cutoff of 540 eV", "whole_molecule": {"held_by": "no bond or hydrogen bond, going by distances", "shortest_distances_Å": {"its O to the face's Ru": 2.44}, "height_of_its_Ru_above_the_undisturbed_layer's_highest_heavy_atom_Å": 0.9, "bader_charge_of_the_bound_molecule_e": -0.04, "binding_energy_eV": {"r²SCAN+rVV10": -0.65, "rev-vdW-DF2": -0.35, "optB88-vdW": -0.63, "spread": "0.30 eV (46%)"}, "vibrations": "estimated", "desorption": {"log10_prefactor_per_second_at_250_C": 17.6, "log10_rate_constant_per_second": {"r²SCAN+rVV10": [11.2, 12.4, "at once"], "rev-vdW-DF2": ["at once", "at once", "at once"], "optB88-vdW": [11.4, 12.6, "at once"]}}}, "other_reactions": [{"equation": "Ru(tmm)(CO)₃ → C₇H₅O₃Ru* + H*, by C–H scission", "doubts": ["Some of these results are doubtful; see the notes after them."], "r²SCAN+rVV10": {"reaction_energy_eV": -1.01}, "notes_on_the_results": {"doubts": ["Its saddle wasn't followed down to the reactants and the products.", "The search moved inhibitors by up to 2.4 Å across the face, and the energies include that. No barrier to those moves was calculated, so the layer may block more than this shows."]}}]}}, "comparison": {"about": "These are calculated steps on ideal slabs, and no forecast of whether or where a film grows, even where the methods agree. A rule that we built on such steps called 22 of 50 published cases of selective deposition rightly (44%), where always saying “no selectivity” gets 25. What follows comes from the same states as the rates above. The precursor's uptake is how often an empty site gains it for at least a second. Where the bound molecule stays that long, every collision is assumed to count, less any that a calculated saddle before that state turns back. Otherwise it's the collisions times the chance of its likeliest reaction that leaves its central atom there. It has a range where a product can fall back or carry that atom off, or where the whole molecule, if it ignored its neighbours, would fill most sites but leaves within a second, as the further step that uses that state up takes a second or no time. Where r²SCAN+rVV10 has a by-product leave within that second, its calculated exit is the further step, and gives no range. By our own criterion the inhibitor stays where a lone molecule takes the layer's form within 100 s at 100 Pa, and then can't return to the gas within a second. A form that loses an H to a metal, or an acidic one to a bare metallic nitride's N or a metal's adsorbed O (whose hop to the metal is assumed), stays instead unless it's over 0.2 eV uphill in free energy, with that H adsorbed or gone as H₂ at 0.1 Pa, and always where we lack the H's energy. The layer is then taken to be complete, unless heat removes one of its molecules, or takes one over the top of a scission on a metal (other than a β hydrogen's), within a second, which may only thin it, and the precursor then has no rate. Nor has it where a form that wouldn't last crosses such a top, or loses one of two fragments other than H, sooner than it returns to the gas. Otherwise, where no form stays the surface is taken to be clean, though a few molecules may still break there, and where only another form does, whose layer wasn't calculated, the precursor has no rate. A layer is full by our own cut-off on what a further molecule gains, and a missing molecule's site is as it was before the inhibitor came. Further bonds, cross-links and reactions of a molecule's leftover ligands are left out, and only a few sorts of loss were searched. A form that has given off a by-product is assumed not to return, though on a hydroxylated oxide it might, by taking a neighbouring OH's proton.", "the_inhibitor's_fate": {"Ru(0001)": {"note": "These leave out its decomposition, which has no calculated rate.", "r²SCAN+rVV10": ["stays unless it decomposes", "stays unless it decomposes", "stays unless it decomposes"], "rev-vdW-DF2": ["stays unless it decomposes", "stays unless it decomposes", "stays unless it decomposes"], "optB88-vdW": ["stays unless it decomposes", "stays unless it decomposes", "stays unless it decomposes"]}, "SiO₂": {"r²SCAN+rVV10": ["reacts too slowly to stay", "reacts too slowly to stay", "reacts too slowly to stay"], "rev-vdW-DF2": ["reacts too slowly to stay", "reacts too slowly to stay", "reacts too slowly to stay"], "optB88-vdW": ["reacts too slowly to stay", "reacts too slowly to stay", "reacts too slowly to stay"], "HSE06-D3(BJ)": ["reacts too slowly to stay", "reacts too slowly to stay", "reacts too slowly to stay"], "ωB97M-V": ["reacts too slowly to stay", "reacts too slowly to stay", "reacts too slowly to stay"]}}, "log10_of_the_precursor's_uptake_on_Ru(0001)_over_that_on_SiO₂": {"without the inhibitor": {"r²SCAN+rVV10": [7.6, 8.0, "7.0 to 9.6"], "rev-vdW-DF2": [8.5, "7.9 to 9.6", "7.5 to 11.0"], "optB88-vdW": [4.5, "4.7 to 6.4", "4.8 to 8.3"], "spread": [4.0, 3.3, 2.7]}}, "at_250_C": {"the inhibitor": "By r²SCAN+rVV10, on Ru(0001) the inhibitor stays unless it decomposes, and on SiO₂ it reacts too slowly to stay. On Ru(0001) no rate is given for the layer's loss by heat or H₂. The film's own surface is like Ru(0001), so in this model further doses of the inhibitor would fare on the film as they do there.", "without the inhibitor": "By r²SCAN+rVV10, on Ru(0001) the precursor binds by 4.2 eV and stays, and is assumed to be taken up at every collision, which is an upper limit, as any barrier on its way in is left out. On Ru(0001) its bound state already has a bond far longer than in the gas, and so is partly reacted. On SiO₂ the precursor is taken up by reacting (O–H* + Ru(tmm)(CO)₃ → O–Ru(CO)₃(tmm·H)*), at about 10^-4 s⁻¹. Its calculated uptake is at least tenfold faster on Ru(0001) by all 3 methods."}}}